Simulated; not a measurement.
{"material": "amorphous Hf₈₃La₁₀Sc₇ oxide", "family": "amorphous high-κ oxides", "design": {"base": "Hf", "second": "Sc", "second_percent": 7, "third": "La", "third_percent": 10, "fourth": null, "fourth_percent": 0, "nitrogen": 0}, "nominal_atomic_percent": {"Hf": 28.47, "La": 3.43, "O": 65.69, "Sc": 2.4}, "method": "One cell of this glass, which learned potentials quenched from the melt and DFT then relaxed. One cell's values scatter about the glass's. Springs kept the hot anions from pairing. So fast a quench leaves more disorder than a real glass has, and the composition may really crystallise or unmix. VASP then calculated the cells in r²SCAN+rVV10 at one k-point, without spin. A cell counts as relaxed if no force is over 0.15 eV/Å. A learned potential proposes how the ions follow a strain or a field, and directions in which it slides are pinned. That can leave one cell's modulus a fifth too high. The moduli are Voigt's averages, an upper bound. Neighbours are counted within 1.32 times the cation's usual distance to its three nearest anions, and their means are over the cations. The mean bond length averages each kind of bond's median. The formation energy is from the elements' crystals and molecules, whose runs had their own cutoff and k-meshes, with no correction. The electrons' responses are plain r²SCAN's. The spectrum is of independent electrons on a finer mesh, with the empty bands raised by HSE06's shift. Tauc's line is fitted where α is 30,000 to 200,000 per cm, and no gap is given where it ends well below the cells' lowest transitions. The index is at 633 nm, from ε∞ in a finite field, with that spectrum's dispersion.", "check_against_measurements": {"summary": "Against measurements on dense films and bulk glasses of oxides and oxynitrides, this method's mean error, and its root-mean-square error in a change, were: density 1% low and 5% (45 cases); Young's modulus 18% low and 21% (29 cases); index 1% high and 3% (34 cases); dielectric constant κ 3% low and 37% (76 cases); Tauc gap 13% low and 23% (31 cases, and 1 with no value). Over amorphous materials of all sorts, they were 1% high and 2% for 50 bond lengths, and 1% high and 13% for 53 coordination numbers. No formation energy or thermal conductivity was compared.", "properties": {"density": {"bar": "met", "least_change_taken_as_resolved": "12%"}, "Young's modulus": {"bar": "missed, with an error in a change of 21% (23% among films), against a bar of 11% and 64% for predicting no change", "least_change_taken_as_resolved": "26%"}, "refractive index": {"bar": "missed, with an error in a change of 4.1% among films, against a bar of 3.5% and 19% for predicting no change", "least_change_taken_as_resolved": "7%"}, "dielectric constant κ": {"bar": "missed, with an error in a change of 37% (45% among films), against a bar of 15% and 90% for predicting no change", "least_change_taken_as_resolved": "57%"}, "Tauc gap": {"bar": "missed, with an error in a change of 23%, against a bar of 9% and 39% for predicting no change", "least_change_taken_as_resolved": "26%"}, "mean bond length": {"bar": "missed, with an error in a change of 2.7% among films, against a bar of 2% and 22% for predicting no change", "least_change_taken_as_resolved": "4%"}, "mean coordination number": {"bar": "missed, with an error in a change of 13% (15% among films), against a bar of 10% and 69% for predicting no change", "least_change_taken_as_resolved": "17%"}}}, "atoms_in_the_cell": {"Hf": 29, "La": 4, "O": 67, "Sc": 2}, "density_g_per_cm3": 8.984, "youngs_modulus_gpa": 144.041, "mean_coordination": 6.429, "mean_bond_length_angstrom": 2.155, "formation_energy_ev_per_atom": -3.75, "static_dielectric_constant": 22.55, "refractive_index": 2.111, "tauc_gap_ev": 5.472, "bulk_modulus_gpa": 143.508, "shear_modulus_gpa": 54.041, "electronic_dielectric_constant": 4.327, "hse06_gap_between_levels_at_gamma_ev": 5.248, "failures": [], "structure_from_the_learned_potential": {"cubic_cell_side_angstrom": 10.862, "positions_angstrom": {"Hf": [[1.711, 0.379, 0.863], [0.045, 3.798, 0.688], [1.242, 10.088, 7.002], [6.702, 7.306, 7.66], [5.942, 6.923, 0.72], [8.335, 10.853, 6.697], [4.5, 7.48, 3.813], [3.745, 8.332, 9.442], [9.297, 6.288, 6.039], [7.633, 8.192, 3.9], [2.367, 5.113, 9.767], [2.506, 2.364, 5.837], [7.644, 0.763, 1.982], [3.111, 1.775, 9.042], [4.724, 10.339, 1.218], [2.577, 4.312, 3.024], [5.017, 2.126, 3.826], [2.654, 7.465, 1.325], [8.701, 5.972, 9.859], [1.609, 6.831, 6.124], [10.036, 0.445, 9.736], [10.734, 3.817, 8.084], [4.195, 4.972, 6.624], [9.206, 8.676, 0.843], [10.724, 6.532, 3.213], [2.301, 10.28, 3.929], [5.185, 3.061, 0.418], [6.607, 10.569, 9.431], [8.136, 2.759, 10.254]], "La": [[7.19, 3.098, 6.857], [4.795, 10.213, 6.519], [10.243, 2.795, 4.514], [7.564, 4.69, 2.683]], "O": [[8.787, 6.361, 3.901], [9.656, 8.457, 2.889], [0.219, 5.534, 6.93], [0.713, 8.107, 7.416], [9.097, 1.059, 3.325], [6.304, 6.739, 3.048], [2.947, 9.367, 0.418], [6.024, 5.372, 7.088], [6.56, 3.174, 4.371], [3.776, 3.835, 4.861], [2.73, 8.433, 3.232], [1.359, 0.819, 9.727], [3.679, 0.899, 4.881], [7.047, 9.426, 7.735], [1.885, 4.688, 1.013], [3.596, 6.057, 2.54], [6.772, 6.638, 9.628], [4.839, 8.359, 1.846], [4.776, 8.001, 7.775], [5.886, 4.952, 0.949], [2.554, 9.137, 5.727], [4.198, 3.131, 2.32], [9.91, 7.499, 10.189], [10.804, 7.427, 5.082], [0.696, 2.891, 6.464], [2.384, 9.476, 8.619], [7.633, 9.572, 2.118], [1.686, 2.703, 3.95], [6.299, 2.961, 9.601], [8.594, 9.686, 5.088], [0.717, 7.259, 1.609], [6.201, 0.597, 0.346], [7.071, 2.71, 1.416], [5.709, 8.877, 4.568], [5.464, 9.055, 10.366], [3.238, 0.254, 2.361], [0.822, 10.392, 2.583], [8.046, 6.957, 0.943], [0.663, 0.033, 5.145], [8.7, 6.735, 7.924], [8.654, 4.159, 8.638], [10.239, 10.392, 7.908], [7.493, 7.321, 5.785], [0.054, 9.862, 0.08], [8.381, 9.805, 10.275], [3.885, 3.038, 7.253], [0.791, 2.091, 1.279], [10.212, 2.512, 9.688], [4.852, 0.433, 8.638], [8.969, 1.215, 0.511], [9.08, 1.76, 6.303], [1.719, 3.375, 8.839], [3.814, 3.725, 10.003], [3.645, 6.545, 5.424], [2.781, 5.798, 7.796], [8.085, 1.06, 8.761], [1.955, 7.208, 10.065], [5.767, 0.575, 2.852], [2.476, 0.84, 7.235], [0.192, 5.053, 9.804], [8.9, 4.394, 5.738], [6.567, 0.825, 6.215], [1.418, 5.582, 4.211], [3.66, 1.234, 0.115], [10.331, 4.544, 2.54], [4.086, 6.644, 10.683], [8.87, 4.389, 0.388]], "Sc": [[10.074, 10.25, 3.798], [0.586, 8.412, 9.392]]}}, "structure_relaxed_by_dft": {"cubic_cell_side_angstrom": 10.841, "positions_angstrom": {"Hf": [[1.713, 0.355, 0.857], [0.038, 3.778, 0.659], [1.221, 10.074, 6.986], [6.693, 7.287, 7.653], [5.932, 6.906, 0.717], [8.316, 10.84, 6.7], [4.495, 7.464, 3.799], [3.732, 8.322, 9.426], [9.305, 6.301, 6.041], [7.618, 8.181, 3.907], [2.357, 5.108, 9.741], [2.511, 2.346, 5.822], [7.631, 0.768, 1.988], [3.096, 1.775, 9.022], [4.731, 10.316, 1.222], [2.583, 4.298, 2.991], [5.016, 2.135, 3.833], [2.644, 7.449, 1.317], [8.697, 5.957, 9.851], [1.625, 6.84, 6.095], [10.02, 0.45, 9.724], [10.69, 3.818, 8.045], [4.175, 4.961, 6.612], [9.207, 8.651, 0.85], [10.704, 6.509, 3.202], [2.298, 10.258, 3.918], [5.164, 3.031, 0.409], [6.599, 10.53, 9.425], [8.103, 2.746, 10.225]], "La": [[7.173, 3.106, 6.855], [4.777, 10.189, 6.515], [10.235, 2.795, 4.51], [7.568, 4.691, 2.656]], "O": [[8.775, 6.354, 3.912], [9.625, 8.438, 2.891], [0.241, 5.536, 6.922], [0.674, 8.096, 7.384], [9.081, 1.06, 3.33], [6.296, 6.735, 3.042], [2.946, 9.348, 0.406], [6.004, 5.369, 7.064], [6.573, 3.19, 4.339], [3.782, 3.813, 4.852], [2.723, 8.409, 3.224], [1.348, 0.81, 9.7], [3.668, 0.881, 4.859], [7.041, 9.41, 7.713], [1.871, 4.685, 1.003], [3.594, 6.038, 2.532], [6.76, 6.629, 9.616], [4.814, 8.334, 1.844], [4.773, 7.996, 7.76], [5.87, 4.937, 0.939], [2.521, 9.095, 5.712], [4.19, 3.114, 2.311], [9.897, 7.487, 10.175], [10.799, 7.433, 5.055], [0.715, 2.884, 6.462], [2.359, 9.448, 8.592], [7.615, 9.561, 2.108], [1.691, 2.7, 3.941], [6.268, 2.94, 9.556], [8.58, 9.677, 5.089], [0.701, 7.261, 1.602], [6.19, 0.61, 0.339], [7.053, 2.7, 1.394], [5.686, 8.871, 4.566], [5.466, 9.026, 10.362], [3.233, 0.237, 2.35], [0.816, 10.367, 2.572], [8.042, 6.93, 0.946], [0.667, 0.059, 5.135], [8.688, 6.71, 7.924], [8.621, 4.136, 8.624], [10.203, 10.377, 7.891], [7.491, 7.325, 5.789], [0.061, 9.841, 0.083], [8.368, 9.779, 10.264], [3.87, 3.03, 7.254], [0.806, 2.084, 1.263], [10.185, 2.513, 9.677], [4.83, 0.395, 8.64], [8.949, 1.205, 0.51], [9.083, 1.769, 6.328], [1.694, 3.37, 8.839], [3.801, 3.727, 9.986], [3.646, 6.521, 5.405], [2.78, 5.805, 7.785], [8.064, 1.055, 8.751], [1.942, 7.196, 10.045], [5.749, 0.584, 2.839], [2.483, 0.825, 7.221], [0.167, 5.054, 9.769], [8.927, 4.395, 5.765], [6.549, 0.846, 6.198], [1.42, 5.569, 4.199], [3.66, 1.236, 0.115], [10.305, 4.525, 2.534], [4.072, 6.638, 10.66], [8.846, 4.373, 0.391]], "Sc": [[10.059, 10.229, 3.8], [0.575, 8.39, 9.352]]}}, "run_times": ["melt and quench on the learned potential PET-MAD-S 1.6 (with VASP's single points, to correct its pressure), 6 runs (99 to 102 atoms): 5,131 to 14,437 s each on 4 vCPUs (AMD EPYC).", "r²SCAN+rVV10 relaxation in VASP, 6 runs (99 to 102 atoms): 563 to 7,114 s each on 16 vCPUs (AMD EPYC, Intel Xeon).", "r²SCAN response to a field in VASP, 4 runs (99 to 102 atoms): 2,661 to 2,906 s each on 16 vCPUs (AMD EPYC).", "r²SCAN+rVV10 force constants in VASP, 4 runs (99 to 102 atoms): 900 to 1,100 s each on 16 vCPUs (AMD EPYC).", "r²SCAN+rVV10 elastic constants in VASP, 6 runs (99 to 102 atoms): 1,417 to 2,718 s each on 16 vCPUs (AMD EPYC).", "HSE06 levels in VASP, 4 runs (99 to 102 atoms): 220 to 593 s each on 16 vCPUs (AMD EPYC, Intel Xeon).", "r²SCAN optical spectrum in VASP, 4 runs (99 to 102 atoms): 884 to 1,064 s each on 16 vCPUs (AMD EPYC, Intel Xeon)."]}